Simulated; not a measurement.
{"formula": "Ti6RhAl2", "space_group": "P-62m", "property": "electric field gradients and quadrupole couplings", "method": {"name": "r²SCAN", "program": "dft", "known_error": "In our tests on 74 crystals, none a known magnet or with a U, 83 quadrupole couplings lay typically 10% from the measured ones, but small ones can be far off, and in four salts with nearly degenerate d orbitals Fe's Mössbauer splittings were mostly 1.6 to 3 times too large."}, "notes": ["The gradients are for atoms at rest. Vzz is the tensor's principal value of largest size. A coupling is the size of eQVzz/h, for the isotope's tabulated quadrupole moment Q (Stone, IAEA, INDC(NDS)-0833, 2021). A site's number counts its element's sites in the structure's order."], "caution": "Some of these results are doubtful; see the notes after them.", "values": {"sites": {"Ti1": {"Vzz_1e21_V_per_m2": -4.98, "asymmetry": 0.59, "isotope": "49Ti", "quadrupole_coupling_size_MHz": 29.8, "highest_NQR_line_MHz": 6.15}, "Ti2": {"Vzz_1e21_V_per_m2": -1.25, "asymmetry": 0.3, "isotope": "49Ti", "quadrupole_coupling_size_MHz": 7.47, "highest_NQR_line_MHz": 1.59}, "Rh": {"Vzz_1e21_V_per_m2": 14.3, "asymmetry": 0.08}, "Al": {"Vzz_1e21_V_per_m2": 3.07, "asymmetry": 0.04, "Vzz_axis": "along c (towards a neighbouring Al)", "isotope": "27Al", "quadrupole_coupling_size_MHz": 10.9, "highest_NQR_line_MHz": 3.27}}}, "structure": {"cell": {"a": 7.539, "c": 3.047}, "sites": [["Ti", "3f", 0.3955, 0, 0], ["Ti", "3g", 0.7321, 0, 0.5], ["Rh", "1a", 0, 0, 0], ["Al", "2d", "1/3", "2/3", 0.5]], "relaxed_in": "r²SCAN", "starting_structure": "a calculated one from the Alexandria database"}, "ground_state": {"method": "r²SCAN", "program": "dft", "energy_above_hull_meV_per_atom": 67, "magnetic_order": "antiferromagnetic"}, "notes_on_the_results": {"notes": ["By Löwdin's projections, Al's p orbital along the axis of Vzz holds 0.76 electrons, and the two across it 0.99 each on average. These counts move charge from anions to cations, so they compare only between sites with like neighbours, and to about 0.03 electron. In our tests such counts followed large changes of a gradient, but not always those of about 10%.", "At Ti1, Ti2 and Rh, a coarser mesh of k-points may change the gradient by up to a quarter, or by 0.04 × 10²¹ V/m² where it is small.", "The gradients are those of the magnetic state, whose order, uneven filling of the orbitals or slight distortion can give a site a gradient or an asymmetry that the structure's symmetry forbids. Where it makes a site's atoms differ, the largest is given. Vzz runs from −4.98 to −4.82 at Ti1 and from −1.25 to −0.97 at Ti2. An NQR line leaves out the hyperfine field of that order, which would split it.", "The remaining notes are on the crystal's structure and ground state.", "Only some starts reach its moments, and DFT often gives such a metal moments that the real one lacks, so this one's may not be real.", "In its magnetic order, a distortion shifts atoms by up to 0.01 Å, which is averaged out in the structure that is given."]}, "run_times": {"this_property": ["r²SCAN single point with electric field gradients, 2 runs (18 atoms, spin-polarised): 2.2 min (300 k-points) and 3.7 min (672 k-points) on 16 vCPUs (AMD EPYC).", "r²SCAN single point (18 atoms, 392 k-points, spin-polarised): 3.5 min on 16 vCPUs (AMD EPYC).", "Together these used 2.5 vCPU-hours."]}}